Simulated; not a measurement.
{"formula": "CaFeSi3", "space_group": "I4mm", "property": "optical response and colour of a metal", "method": {"name": "r²SCAN", "program": "dft", "known_error": "In our tests on 21 metals, its reflectance near 633 nm missed the measured one by 4 percentage points in the median, but by 19 to 28 in copper, TiN and AuAl₂, and in an earlier test by 38 in VN."}, "notes": ["The spectrum is that of independent particles, without local fields or spin–orbit coupling. The free electrons' damping isn't calculated, but taken as 0.1 eV. The transitions between bands are smeared by 0.1 eV, and their lifetimes, which would smooth peaks and dips, are left out.", "A reflectance is a flat surface's at normal incidence, and the colour is that of its mirror reflection in daylight. They and ε are means over polarisations. The film is free-standing and has that mean ε, and the sunlight is AM1.5G. The sphere is far smaller than the wavelength, and a value for a range is a mean over photon energy. The dip is the lowest clear local minimum from 390 to 750 nm, and its place is only rough.", "These are the figures of the magnetic order that is given, and can change much with that order. The plasma energy and colour can be far off if the moments are false.", "The lowest plasmon is taken as the first energy at which ε₁ rises through zero with an ε₂ under 2, or under 5 if that zero is sharp. The strongest peak of energy loss can lie far higher. Over 8 eV ε₁ often grazes zero, so the plasmon can be many eV wide, and another zero could have counted. Its energy hasn't been tested against measurement.", "The remaining notes are on the crystal's structure and ground state.", "r²SCAN puts the magnetic metals Cr, Fe and Co too low in energy beside many of their compounds, so one that has been made can seem unstable, most of all where that element is among its competing phases."], "caution": "The crystal's structure or ground state is in some doubt; see the notes after the results.", "structure": {"cell": {"a": 4.017, "c": 9.927}, "sites": [["Ca", "2a", 0, 0, 0], ["Fe", "2a", 0, 0, 0.349], ["Si", "2a", 0, 0, 0.5787], ["Si", "4b", 0, 0.5, 0.2452]], "relaxed_in": "r²SCAN", "starting_structure": "a calculated one from the Open Quantum Materials Database"}, "values": {"unscreened_plasma_energy_of_free_electrons_eV": 2.53, "polarisation_of_plasmon_and_onset": "across c", "lowest_plasmon_eV": 16.86, "interband_onset_eV": null, "reflectance_percent": {"450 nm": 47, "550 nm": 51, "633 nm": 56, "650 nm": 56}, "permittivity_at_633_nm": {"ε1": -2.6, "ε2": 20}, "dip_in_reflectance": {"wavelength_nm": 390, "reflectance_percent": 40}, "interband_ε2": {"0.5 eV": 98, "0.75 eV": 63, "1 eV": 34, "1.25 eV": 32, "1.5 eV": 30, "2 eV": 19, "3 eV": 12, "5 eV": 12}, "plasmonic_quality_−ε1/ε2_at_633_nm": 0.13, "colour_CIELAB": {"L*": 77, "a*": 2, "b*": 5, "C*": 5}, "sunlight_absorbed_by_an_opaque_piece_percent": 42, "daylight_through_a_10_nm_film_percent": 27, "width_of_hyperbolic_range_eV": null, "absorption_of_a_small_sphere_in_water_um2_per_um3": {"400 to 700 nm": 17, "700 to 1350 nm": 5.0}, "mean_interband_ε2_from_800_to_2500_nm": 47}, "ground_state": {"method": "r²SCAN", "program": "dft", "energy_above_hull_meV_per_atom": 176, "magnetic_order": "antiferromagnetic", "kind_of_order_is_decided_in_this_method": false}, "notes_on_the_results": {"notes": ["The free electrons' plasma energy is 2.53 eV (2.7 across c and 2.1 along c). The plasmon is given for light polarised across c, where the crystal conducts best. That polarisation's ε₁ first rises through zero at 0.26 eV, but with an ε₂ of 159 that is too damped to count as a plasmon. The lowest zero that is sharp, or has little loss, is the plasmon at 16.86 eV.", "Up to 8 eV, the mean ε₂ of the transitions between bands has local peaks of 15 at 3.5 eV and 13 at 5.1 eV. For light polarised across c, the ε₂ of the transitions between bands is already over 1 at 0.3 eV, the lowest energy that is looked at, so no onset is given. A clear window, in which it stays under 1 just above the plasmon, is looked for only where the plasmon lies under 5 eV.", "At 633 nm, depending on the polarisation, it reflects 58% across c and 50% along c, a contrast of 8 points.", "Between 0.5 and 5 eV, a small sphere of it in water absorbs with its most prominent peak at 3.04 eV, where its cross-section for each volume is 25 μm² per μm³ and ε is 0.55 + 11i for the polarisation that absorbs most. By 5 eV that cross-section has risen further, to 41. The sphere's plasmon needs ε₁ near −3.5 and a small ε₂.", "From 3.51 eV to 4.98 eV, ε₁ is negative for one polarisation and positive for another, and that is the widest of several such stretches. But to count as hyperbolic it has to be larger in size than ε₂ in both, and no such range is 0.05 eV wide. Within that stretch it comes nearest at 4.58 eV, where ε is −1.5 + 9.6i across c and 1.8 + 11i along c.", "The order of its spins splits polarisations that the structure makes alike, so its contrast between polarisations and any hyperbolic range may owe something to that order, and aren't given as values.", "The remaining notes are on the crystal's structure and ground state.", "The magnetic order is undecided, since the lowest states are too close to rank with confidence. DFT often gives a metal weak moments that the real one lacks, so this one's may not be real."]}, "run_times": {"this_property": ["r²SCAN single point with independent-particle optics (10 atoms, 576 k-points, 288-point k-mesh for the optics, 108 bands, k·p interpolation between the k-points, spin-polarised): 92 s on 16 vCPUs (Intel Xeon)."]}}